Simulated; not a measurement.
{"formula": "HoCo2In", "space_group": "Pmma", "property": "Bader charges", "method": {"name": "r²SCAN, with Bader's analysis of the density", "program": "our DFT code", "known_error": "In our tests on ten compounds of lanthanides with 4f in the core, our DFT code's charge on the lanthanide was 0.03 to 0.08 e higher than VASP's, and no other element's differed by more."}, "notes": ["Sites are numbered by element in the order of the structure's list, and are given only where an element's atoms differ by 0.05 e or more.", "A Bader charge is not an oxidation state: in a salt it's usually smaller, and in an alloy it also counts how the atoms share the space.", "Our own script averages the atoms' charges, and gives any maximum of the density on a bond between two like atoms of a non-metal or metalloid to those atoms.", "Electrons between the atoms, as in an electride, count as an atom's unless the density has a maximum there.", "The remaining notes are on the crystal's structure and ground state.", "Ho is calculated as trivalent, with its 4f electrons held in the core, so their moment and levels are left out. Its PAW file is pslibrary's, regenerated with an added f projector that was set by agreement with VASP.", "r²SCAN puts the magnetic metals Cr, Fe and Co too low in energy beside many of their compounds, so one that has been made can seem unstable, most of all where that element is among its competing phases.", "r²SCAN can give a metal moments that are too large, or that the real one lacks, and can choose the wrong order."], "caution": "The crystal's structure or ground state is in some doubt; see the notes after the results.", "structure": {"cell": {"a": 4.958, "b": 3.982, "c": 7.231}, "sites": [["Ho", "2e", 0.25, 0, 0.2882], ["Co", "2b", 0, 0.5, 0], ["Co", "2e", 0.25, 0, 0.9161], ["In", "2f", 0.25, 0.5, 0.6461]], "relaxed_in": "r²SCAN", "starting_structure": "a calculated one from the Materials Project"}, "values": {"mean_charges_e": {"Ho": 1.45, "Co": -0.41, "In": -0.63}, "charges_of_unlike_sites_e": {"Co1": -0.33, "Co2": -0.49}, "mean_basin_volumes_Å3": {"Ho": 16.9, "Co": 14.2, "In": 26.0}}, "ground_state": {"method": "r²SCAN", "program": "our DFT code", "energy_above_hull_meV_per_atom": 4, "magnetic_order_without_4f_moments": "antiferromagnetic", "kind_of_order_is_decided_in_this_method": false}, "notes_on_the_results": {"notes": ["The remaining notes are on the crystal's structure and ground state.", "The magnetic order is undecided, since the lowest states are too close to rank with confidence."]}, "run_times": {"this_property": ["Our DFT code, r²SCAN single point with Bader charges (16 atoms, 330 k-points, spin-polarised): 53 s on 16 vCPUs (AMD EPYC)."]}}